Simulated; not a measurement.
{"fragment": "Al(acac)(CH3)2", "formula": "AlC7H13O2", "abbreviations": {"acac": "acetylacetonate, C5H7O2"}, "face": "Ru(0001)", "about": "Part of a network of reactions for the thermal atomic layer deposition of Ru on itself. The slab was cut from the crystal at rev-vdW-DF2's lattice (a = 2.711, c = 4.276 Å), and is 6.4 Å thick, with its lowest 50% of atoms held. In rev-vdW-DF2's tests of this slab with Cl, CO and an adatom, a finer k-mesh than the energies' moved an energy of adsorption by up to 0.01 eV (0.5%), a wider cell (where the site was the same) by 0.01 eV (0.6%), and more held layers by 0.07 eV (3.3%), where the percentages are of those energies' mean size.", "method": "Plane-wave PAW DFT. rev-vdW-DF2 made the structures and vibrations, from starts that learned potentials proposed, and r²SCAN+rVV10, optB88-vdW and RPBE are single points on those structures. optB88-vdW is close kin to rev-vdW-DF2, so their agreement shows little, and RPBE has no dispersion, so it binds large fragments too weakly. A star marks what is adsorbed. Each fragment is alone in its cell on a clean face, where a film that grows is crowded and rough. Energies are electronic, with no zero-point energy unless they say so. The slab is Ru100, with its lowest 50 atoms held, in a cell of 1.59 nm² by 25 Å, with a dipole correction. Its k-mesh is 2×2 shifted for structures and 3×3 shifted for energies, which are extrapolated from a Gaussian smearing of 0.2 eV. Each energy had a search for lower electronic states. rev-vdW-DF2's also tested for a magnet, and the other methods have spin only where it found one. Free molecules and solids were relaxed in rev-vdW-DF2 too, in cells and meshes of their own, and each method has one cutoff for them and the slab. Atoms count as bonded within 1.22 times the sum of their covalent radii plus 0.1 Å, and hollows of different stacking aren't told apart. Wavenumbers are with the slab held still, so by the reduced mass the stretch of a bond to one of its atoms is too low, by up to about half where that atom is much the lighter.", "search": "The learned potential PET-MAD relaxed 112 starts, which were made by docking it at random sites. It then tried 96 changes to the lowest. Another learned potential relaxed 144 more starts. DFT relaxed 5 of the proposed structures.", "known_errors": ["Against 9 binding energies of H, O and small molecules on Ru, Rh and Ir, derived from measurements, the mean absolute error was 0.33 eV (29% of the mean size) in rev-vdW-DF2, 0.49 (43%) in r²SCAN+rVV10, 0.33 (29%) in optB88-vdW and 0.29 (25%) in RPBE. In rev-vdW-DF2, all of them were too strong. RPBE's error is mostly that of NH₃ and two alkanes, which it binds too weakly or not at all. In rev-vdW-DF2, 7 differences between them of over 0.2 eV (0.61 on average) were 25% off, and 100% had the right sign. So rev-vdW-DF2 missed our pass mark (0.2 eV and 25%, with differences under 50% off and 85% right in sign). Trends between faces are barely tested. No measured case had a halogen, a precursor or a large ligand, or was on Mo or a compound.", "In all 26 whole reactions that were checked against tabulated enthalpies (of metal halides, carbonyls and RuO₄), all four methods put the way from the gaseous precursor to the film too far uphill, by a mean 1.6 to 1.9 eV a molecule (47% to 57% of the mean size). Their spread doesn't show this error, and how it's shared among the steps is unknown.", "A random 75 early fragments were searched again, about three times as hard and from another seed. In rev-vdW-DF2 that found a state over 0.1 eV lower (3% of a mean formation energy) in 6 of them, by at most 0.8 eV. The larger ones among them had had about 50 to 65 starts on PET-MAD, where later ones have 112."], "first_starts_that_became_something_else_on_PET-MAD": {"Al(acac)(CH3)* + CH3*": 49, "Al(CH3C(O)CC(CH3)O)(CH3)* + CH3* + H*": 2, "Al(CH3C(O)CC(CH3)O)(CH3)2* + H*": 1}, "adsorption_energy_eV": {"reaction": "Al(acac)(CH3)2(g) → Al(acac)(CH3)2*", "rev-vdW-DF2": -2.26, "r²SCAN+rVV10": -2.79, "optB88-vdW": -2.18, "RPBE": 0.41, "range": "3.20 eV, 168% of their mean size (0.61 eV without RPBE)", "signs": "differ, but only by RPBE's"}, "formation_energy_eV": {"reaction": "Al(solid) + 7 CH4(g) + 2 H2O(g) → Al(acac)(CH3)2* + 9.5 H2(g)", "rev-vdW-DF2": 2.42, "r²SCAN+rVV10": 2.58, "optB88-vdW": 2.13, "RPBE": 6.2, "range": "4.07 eV, 122% of their mean size (0.45 eV without RPBE)", "signs": "agree"}, "desorption": {"about": "Whole, by detailed balance with an ideal gas, assuming that every collision sticks with no barrier, on 15 sites a nm². It may react sooner. The adsorbate's atoms vibrate harmonically on a rigid slab, with imaginary modes and those under 50 cm⁻¹ raised to that, which understates the entropy of what is loosely bound.", "°C": [200, 300, 400], "rev-vdW-DF2_zero_point_change_on_adsorbing_eV": -0.05, "free_energy_of_adsorption_at_10_Pa_eV": {"rev-vdW-DF2": [-0.66, -0.31, 0.03], "r²SCAN+rVV10": [-1.19, -0.84, -0.49], "optB88-vdW": [-0.58, -0.23, 0.11]}, "log10_rate_constant_per_s": {"rev-vdW-DF2": [-3.2, 1.0, 4.0], "r²SCAN+rVV10": [-8.8, -3.6, 0.0], "optB88-vdW": [-2.4, 1.7, 4.6], "range": [6.4, 5.3, 4.6]}, "unbound_at_this_structure_or_too_weakly_bound_for_a_rate_in": ["RPBE"]}, "in_rev-vdW-DF2": {"bonded": "Al to 1 Ru; C to 1 Ru (×4); H to 1 Ru; O to 1 Ru (×2)", "bonds_to_the_slab_Å": {"Al1–Ru(s)": [3.16], "C2–Ru(s)": [2.48], "H5–Ru(s)": [1.98], "C14–Ru(s)": [2.2], "O15–Ru(s)": [2.17], "C16–Ru(s)": [2.25], "C18–Ru(s)": [2.21], "O23–Ru(s)": [2.1]}, "own_bonds_Å": {"Al1–C2": 2.0, "Al1–C6": 1.96, "C10–C14": 1.51, "Al1–O15": 1.83, "C14–O15": 1.41, "C14–C16": 1.44, "C16–C18": 1.48, "C18–C19": 1.52, "Al1–O23": 1.84, "C18–O23": 1.44}, "bader_charge_e": -0.71, "bader_charges_e": {"Al1": 2.4, "C2": -0.75, "C6": -0.69, "C10": 0.03, "C14": 0.38, "O15": -1.24, "C16": -0.13, "C18": 0.33, "C19": 0.03, "O23": -1.22}, "work_function_eV": {"clean": 5.29, "with_it": 4.68}, "d_band_centre_of_the_bonded_atoms_when_clean_eV": -1.46, "largest_move_of_a_slab_atom_Å": 0.11, "wavenumbers_cm-1": "73 79 91 102 125 133 153 160 163 191 234 248 264 267 274 284 292 310 364 402 425 489 502 544 564 575 594 609 631 657 684 699 778 794 855 918 981 993 1003 1030 1128 1169 1188 1223 1265 1266 1344 1353 1371 1381 1395 1406 1407 1414 1424 1425 2461 2795 2905 2906 2917 2923 2972 2985 2992 2994 3006 3019 3033", "poses_and_their_eV_above_it_on_the_structures_mesh": [["Al to 1 Ru; C to 1 Ru (×4); H to 1 Ru; O to 1 Ru (×2)", 0.0], ["C to 1 Ru (×5); H to 1 Ru (×2); O to 1 Ru (×2)", 0.14]], "structure_Å": "Al1 0.00 0.00 2.86; C2 -0.29 1.95 2.55; H3 -1.21 2.09 3.16; H4 0.56 2.36 3.11; H5 -0.44 2.77 1.77; C6 0.08 -0.35 4.79; H7 0.98 0.09 5.25; H8 0.10 -1.43 5.02; H9 -0.79 0.07 5.31; C10 -2.03 -3.26 2.82; H11 -1.84 -4.34 2.79; H12 -3.02 -3.06 2.36; H13 -2.10 -2.92 3.87; C14 -0.94 -2.47 2.13; O15 -1.26 -1.10 2.11; C16 0.41 -2.95 2.17; H17 0.52 -3.96 2.59; C18 1.68 -2.19 2.09; C19 2.72 -2.50 3.14; H20 2.36 -2.20 4.14; H21 3.65 -1.96 2.93; H22 2.95 -3.58 3.15; O23 1.43 -0.77 2.01; Ru(s) 1.09 -0.56 -0.05; Ru(s) -0.34 1.76 0.08; Ru(s) -0.38 -3.00 0.07; Ru(s) -1.70 -0.62 0.03; Ru(s) 2.35 -2.89 0.10"}, "doubts": ["Some of these results are doubtful; see the notes after them."], "notes_on_the_results": {"doubts": ["It has a pose 0.23 eV lower in rev-vdW-DF2 that counts as broken, though its Al–C distance is only 2.74 Å, so its energy depends on where a bond is taken to end.", "In DFT 3 of its 5 starts didn't stay whole, and the lowest of those became Al(acac)(CH3)* + CH3*, so this minimum may be a high and short-lived one, whose energy is no guide to how strongly the face binds it."]}, "run_times": ["a search for a fragment's poses with the learned potential PET-MAD (123 atoms): 1,052 s on 16 vCPUs (AMD EPYC).", "relaxations with a learned potential, and not DFT (123 atoms): 42 s on one shared H100.", "rev-vdW-DF2 relaxation of a slab, 6 runs (100 to 123 atoms): 82 to 645 s each on 16 vCPUs (AMD EPYC, Intel Xeon).", "rev-vdW-DF2 single point on a slab, with a search for lower electronic states, 3 runs (100 to 123 atoms): 47 to 900 s each on 16 vCPUs (AMD EPYC).", "r²SCAN+rVV10 single point on a slab, with a search for lower electronic states, 2 runs (100 to 123 atoms): 266 to 389 s each on 16 vCPUs (AMD EPYC).", "optB88-vdW single point on a slab, with a search for lower electronic states, 2 runs (100 to 123 atoms): 78 to 271 s each on 16 vCPUs (AMD EPYC, Intel Xeon).", "RPBE single point on a slab, with a search for lower electronic states, 2 runs (100 to 123 atoms): 54 to 105 s each on 16 vCPUs (AMD EPYC).", "rev-vdW-DF2 force constants of an adsorbate by finite differences in the DFT code, 4 runs (123 atoms): 1,005 to 2,751 s each on 16 vCPUs (AMD EPYC, Intel Xeon)."]}